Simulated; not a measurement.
{"formula": "K2CuSbCl6", "space_group": "P1", "property": "Mössbauer parameters", "of": {"nucleus": "121Sb"}, "method": {"name": "r²SCAN+rVV10", "program": "dft", "known_error": "In our tests its isomer shifts missed 16 measured ones by 0.5 mm/s on average, and its quadrupole couplings missed 83 measured ones of various elements, three of them Sb's, by 10% in the median."}, "notes": ["The parameters are for atoms at rest. Velocities are for the γ ray of 37.13 keV. The coupling is eQVzz, for the ground level's tabulated quadrupole moment Q of −543 mb (Stone, IAEA, INDC(NDS)-0833, 2021).", "The isomer shift is against InSb, from the density at the nucleus by a straight line that is fitted to the measured shifts of 16 sites. In our tests that line put InSb itself at +0.47 mm/s, and not at zero. How well it ranks similar crystals hasn't been tested.", "Spin–orbit coupling is left out, which can move the gradients at and beside Sb. In our tests it moved some heavy elements' by next to nothing, and Bi's in Bi₂Se₃ by over half.", "The remaining notes are on the crystal's structure and ground state.", "r²SCAN binds monovalent Cu in halides too weakly against divalent Cu and the metal, by 0.3 to 0.5 eV for each Cu atom in our tests against measurement. So it makes the real CuCl, CuBr and CuI unstable, and halides with less Cu too stable.", "r²SCAN+rVV10 puts Cu's and Ag's filled d levels too high, so such a compound's gap is typically 1 to 2 eV too narrow, and can close.", "With spin–orbit coupling a gap in r²SCAN+rVV10 is usually too narrow, so it needn't be nearer the real one than the gap without."], "structure": {"cell": {"a": 6.57, "b": 7.446, "c": 7.366, "alpha": 120.31, "beta": 100.22, "gamma": 105.48}, "sites": [["K", "1a", 0, 0, 0], ["K", "1a", 0.3607, 0.8225, 0.4607], ["Cu", "1a", 0.771, 0.5773, 0.2369], ["Sb", "1a", 0.1763, 0.4071, 0.7127], ["Cl", "1a", 0.4073, 0.2629, 0.4821], ["Cl", "1a", 0.3941, 0.3792, 0.0359], ["Cl", "1a", 0.4488, 0.8164, 0.9053], ["Cl", "1a", 0.8754, 0.9438, 0.5415], ["Cl", "1a", 0.9397, 0.4133, 0.3776], ["Cl", "1a", 0.9535, 0.5895, 1.0029]], "relaxed_in": "r²SCAN+rVV10", "starting_structure": "a calculated one from the Alexandria database"}, "values": {"sites": {"Sb": {"isomer_shift_mm_per_s": -9.66, "quadrupole_coupling_mm_per_s": 2.61, "Vzz_1e21_V_per_m2": -5.95, "asymmetry": 0.48, "Vzz_axis": "at 27° to its shortest bond (to Cl)"}}}, "ground_state": {"method": "r²SCAN+rVV10", "program": "dft", "energy_above_hull_meV_per_atom": 38, "magnetic_order": "none"}, "notes_on_the_results": {"notes": ["By Löwdin's projections, Sb's valence shell holds 1.93 s and 1.98 p electrons, of which the p orbital along the axis of Vzz holds 0.68 electrons, and the two across it 0.65 each on average. These counts move charge from anions to cations, so they compare only between sites with like neighbours, and to about 0.03 electron. In our tests an imbalance of under 0.2 electron followed the gradient poorly. In a few test crystals an s electron was worth about −19 mm/s of shift, and a p electron +1."]}, "run_times": {"this_property": ["r²SCAN+rVV10 single point with electric field gradients (10 atoms, 150 k-points): 17 s on 16 vCPUs (Intel Xeon).", "r²SCAN+rVV10 single point (10 atoms, 150 k-points): 22 s on 16 vCPUs (Intel Xeon).", "Together these used 10 vCPU-minutes."]}}